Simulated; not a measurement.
{"formula": "Zn2AlO2N", "space_group": "Cmc2_1", "property": "point defect", "of": {"defect": "N on O's site"}, "method": {"name": "r²SCAN supercell at one k-point, searched from several starting structures in PBEsol, relaxed in VASP, given its energies by single points in our DFT code, corrected for its size, and set against HSE06's band edges", "program": "VASP 6.6.1 for the supercells' structures, with our DFT code for their energies, our DFT code for the band edges and the permittivity, and pydefect 0.10.1 for the correction", "known_error": "This sort of defect wasn't checked systematically, but donors' levels deeper than 0.1 eV were 0.4 eV from measured ones on average, and anion vacancies' 0.6 eV; formation energies were 0.5 eV off for Schottky and Frenkel pairs, nearly all in halides, and a like calculation of neutral oxygen vacancies was 0.8 eV off. All those tests but the oxygen vacancies' had VASP's energies for the supercells, and not our DFT code's. The cells weren't relaxed again in our DFT code, which would usually change the energies only slightly. A capture's relaxation and emission peak are more sensitive to that."}, "notes": ["Charges from +3 to −1 were calculated, in a supercell of 72 atoms whose images lie 9.5 Å apart. There, at one mean-value k-point, away from Γ, VASP relaxed 16 defect structures with PBEsol, and then, with r²SCAN, the best at each charge that the defect held. A relaxation stops, often at its first step in the second functional, once it is predicted to gain under 4 meV more in the first or 8 meV in the second, and that gain is counted. One that runs out of steps may have up to 50 meV left. The size correction (after Kumagai and Oba) uses a static permittivity of 8.0 to 10.1 by axis.", "Each charge's spin was chosen at a k-point that splits degenerate levels, and in PBEsol unless another came close there, so a higher one may be the true one. Only the nearest neighbours are listed, so longer bonds may be left out. HSE06 often makes so wide a gap too narrow, by a few tenths of an eV or, in the widest, by over 2 eV, so levels may lie further from one edge or both than is given, and one just inside the true gap may be missed. The edges' error also passes into the formation energies of charged states, and of those with a shallow or localised carrier.", "The remaining notes are on the crystal's structure and ground state.", "The gap of an oxide of Zn, Cd, In or tetravalent Sn in r²SCAN is often half the real one."], "caution": "Some of these results are doubtful; see the notes after them.", "values": {"host_band_gap_eV": 3.31, "stable_charges": null, "transition_levels": [{"charges": "+1/0", "above_valence_band_eV": null, "below_conduction_band_eV": null}, {"charges": "0/-1", "above_valence_band_eV": null, "below_conduction_band_eV": null}], "formation_energy_with_fermi_level_at_valence_band_top_eV": {"+1": null, "0": 1.54, "-1": 3.04}, "formation_energy_with_fermi_level_in_mid_gap_eV": 1.38, "growth_for_these_energies": {"chemical_potentials_from_elements_at_0_K_eV": {"N": -0.07, "O": -3.43}, "in_equilibrium_with": ["the phases into which the crystal would decompose, in its place", "elemental Zn", "solid Zn₃N₂ from the Materials Project", "solid ZnAl₂O₄ from the Materials Project", "solid ZnAlON from OQMD"]}, "opposite_growth": {"chemical_potentials_from_elements_at_0_K_eV": {"N": -0.07, "O": -3.27}, "in_equilibrium_with": ["the phases into which the crystal would decompose, in its place", "elemental Zn", "solid Zn₃N₂ from the Materials Project", "solid ZnO from the Materials Project"], "adds_to_formation_energy_eV": 0.16}, "unpaired_electrons": {"+1": null, "0": 1, "-1": 0}, "capture_of_a_carrier": {"charge_before": 0, "captures": "electron", "zero_phonon_line_eV": 1.81, "relaxation_energy_eV": 0.51, "mean_phonon_energy_meV": 65, "huang_rhys_factor": null, "classical_barrier_to_nonradiative_capture_eV": null, "emission_peak_if_radiative_eV": 1.31, "emission_width_at_300_K_eV": 0.46}}, "structure": {"cell": {"a": 9.463, "b": 5.531, "c": 5.169}, "sites": [["Zn", "8b", 0.1594, 0.1751, 0], ["Al", "4a", 0, 0.3406, 0.4963], ["O", "8b", 0.1551, 0.1761, 0.6045], ["N", "4a", 0, 0.3548, 0.1405]], "relaxed_in": "r²SCAN", "starting_structure": "a calculated one from the Alexandria database"}, "ground_state": {"method": "r²SCAN", "program": "our DFT code", "energy_above_hull_meV_per_atom": 10, "magnetic_order": "none"}, "notes_on_the_results": {"notes": ["Aligned by the mean electrostatic potential, HSE06's valence-band top lies 0.75 eV below r²SCAN's, and its conduction-band bottom 0.25 eV above r²SCAN's, whose gap is 2.31 eV with the supercell's settings. Unless it is said below, a deep level stays put while those edges move, so its depth changes by that edge's shift.", "The formation energies and levels are from single points in our DFT code with r²SCAN, at the same k-point, on the structures that VASP relaxed: the perfect cell's and the defect's at charges of +3, +2, +1, 0 and −1, and also as the trapped hole distorts it. The elements' energies are our DFT code's too, as the chemical potentials are. The structures, the spins, the orbitals that decide which states count and the relaxation that follows a capture are VASP's. So are r²SCAN's own gap and band edges above.", "At a charge of −1, it has 1 Al at 1.82 Å and 3 Zn at 1.91 to 1.94 Å, where O had 1 Al at 1.81 Å and 3 Zn at 2.01 to 2.04 Å. At a charge of 0, with one unpaired electron and 41% of the atoms' spin on one N, it has 1 Al at 1.88 Å and 3 Zn at 1.96 Å, where O had 1 Al at 1.81 Å and 3 Zn at 2.01 to 2.04 Å. At a charge of +1, with two unpaired electrons and 44% of the atoms' spin on two N, it has 1 Al at 1.91 Å and 3 Zn at 1.99 Å, where O had 1 Al at 1.81 Å and 3 Zn at 2.01 to 2.04 Å.", "By these energies the crystal can't form from N₂ and O₂ at 1000 K and 1 bar (−1.03 eV for N and −1.10 eV for O), so, of the growths that its competing phases allow, the one that needs the least of those gases is taken, whether or not it is the best. These energies put the crystal 10 meV per atom above its competing phases of other formulas, which is within the functional's error, so it is taken as level with them, which narrows the chemical potentials' range or fixes them.", "At a charge of 0 the defect can capture an electron from the conduction-band bottom, which frees 1.81 eV. The atoms then move, by 1.5 amu^½ Å in mass-weighted distance, and give 0.51 eV to phonons, so the emission peaks at 1.31 eV. Of that relaxation, 0.25 eV is the correction for the cell's size, mostly for the ions' polarisation beyond it. The motion and its forces are only those within the cell. By the forces that set off that motion, the phonons' mean energy is 65 meV. That makes the band 0.43 eV wide at half its height in the cold, and 0.46 eV at 300 K. The classical barrier to capture and the Huang–Rhys factor are too sensitive to the small forces that were left on the initial structure to be given. Any error in HSE06's gap passes into these energies. Stiff modes rule the phonons' mean energy, so a Huang–Rhys factor made from it would be a lower bound. In our tests in GaN, this method's emission peaks were 0.15 to 0.9 eV too low.", "With the Fermi level less than 0.28 eV below the conduction-band bottom its energy is below zero, so it would form until it had pushed the Fermi level back.", "With two or more holes, this defect may have a lower structure than the search found, since the atoms around it can then bond or move in more ways than were tried. So the values that this is likeliest to change aren't given, and the others are for the structures that were found."]}, "run_times": {"this_property": ["Our DFT code, r²SCAN single point, 8 runs: from 8 s (12 atoms, 72 k-points) to 46 s (72 atoms, 1 k-point, spin-polarised, charged cell) on 4 vCPUs, summing to 3.5 min.", "Our DFT code, HSE06 single point with band energies (12 atoms, 105 k-points, bands at 4 k-points): 80 s on 16 vCPUs (AMD EPYC).", "Our DFT code, r²SCAN single point with band energies, 2 runs (12 atoms, 126 k-points): 12 s (bands at 16 k-points) and 25 s (bands at 4 k-points) on 4 vCPUs (Intel Xeon).", "Our DFT code, r²SCAN DFPT Γ-point phonons, permittivity and Born charges with their ground state (12 atoms, 120 k-points, further k-points of its own for the field's response): 38 s on 16 vCPUs (AMD EPYC).", "pydefect, finite-size charge corrections, 26 runs: 2 to 3 s each on 4 vCPUs, summing to 58 s.", "Its runs, timed or not, include those on the perfect crystal, and any on an element, but not those behind its hull of competing phases."]}}